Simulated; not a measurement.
{"formula": "MgZnSe2", "space_group": "R3m", "property": "point defect", "of": {"defect": "Fe on Mg's site"}, "method": {"name": "HSE06 supercell at one k-point, with the atoms held where r²SCAN+rVV10 left them after a search in PBEsol, and corrected for its size", "program": "VASP 6.6.1, with our DFT code for the band gap and the permittivities, and pydefect 0.10.1 for the correction", "known_error": "Twelve levels of V to Ni in five semiconductors, none an oxide or halide, lay 0.2 eV too near the valence band on average and up to 0.75."}, "notes": ["Charges from +2 to −2 were calculated, in a supercell of 48 atoms whose images lie 10.8 Å apart. There, at one mean-value k-point, away from Γ, VASP relaxed 25 defect structures with PBEsol, and then, with r²SCAN+rVV10, the best at each charge that the defect held. A relaxation stops, often at its first step in the second functional, once it is predicted to gain under 4 meV more in the first or 8 meV in the second, and that gain is counted. One that runs out of steps may have up to 50 meV left. The size correction (after Kumagai and Oba) uses a static permittivity of 7.7 to 8.2 by axis.", "VASP then ran HSE06 on four of the defect's structures and on the perfect cell, with the atoms held. Those are the states that were stable in r²SCAN or might become so, with any other spin that lay lowest in PBEsol but that neither of the two could hold, and the hybrid hasn't tested any other charge. The valence-band top is the perfect cell's highest level, moved by r²SCAN's step from its k-point to the true top, and the gap of 2.8 eV is HSE06's by our DFT code.", "Where Fe has a partly filled d or f shell, its levels are less sure, since its structures and spins come from semilocal functionals, and a hybrid too can misplace such a shell.", "An electron that might trap itself beside it wasn't sought. Only the nearest neighbours are listed, so longer bonds may be left out.", "The remaining notes are on the crystal's structure and ground state.", "The gap in r²SCAN+rVV10 is typically 20 to 30% too narrow, by our tests."], "caution": "Some of these results are doubtful; see the notes after them.", "structure": {"cell": {"a": 4.084, "c": 20.106}, "sites": [["Mg", "3a", 0, 0, 0], ["Zn", "3a", 0, 0, 0.5001], ["Se", "3a", 0, 0, 0.1279], ["Se", "3a", 0, 0, 0.6216]], "relaxed_in": "r²SCAN+rVV10", "starting_structure": "a calculated one from the Alexandria database"}, "values": {"host_band_gap_eV": 2.77, "stable_charges": [1, 0], "transition_levels": [{"charges": "+1/0", "above_valence_band_eV": 0.63, "below_conduction_band_eV": 2.13}]}, "ground_state": {"method": "r²SCAN+rVV10", "program": "our DFT code", "energy_above_hull_meV_per_atom": 32, "magnetic_order": "none"}, "notes_on_the_results": {"notes": ["As the Fermi level rises through the gap, the defect's charge goes from +1 to 0. (+1/0) lies 0.63 eV above the valence-band top and 2.13 eV below the conduction-band bottom. No negative state was found to be stable in the gap (though the crossing (0/−1) lies only 0.44 eV inside the conduction band).", "Counting from the valence-band top, the study from r²SCAN+rVV10's energies, in the same gap, has (+1/0) at 1.12 eV.", "At a charge of 0, with four unpaired electrons and 96% of the atoms' spin on one Fe, it has 4 Se at 2.45 to 2.49 Å, where Mg had 4 Se at 2.53 to 2.57 Å. At a charge of +1, with five unpaired electrons and 87% of the atoms' spin on one Fe, it has 4 Se at 2.41 to 2.45 Å, where Mg had 4 Se at 2.53 to 2.57 Å.", "In HSE06 some of the charge is in a band at a charge of −2, so that state is left out.", "HSE06 often makes so wide a gap too narrow, by a few tenths of an eV or, in the widest, by over 2 eV, so levels may lie further from one edge or both than is given, and one just inside the true gap may be missed.", "The remaining notes are on the crystal's structure and ground state.", "Another structure of this formula, one from Alexandria in space group Pna2_1, lies 8 meV per atom below the crystal."]}, "run_times": {"this_property": ["Our DFT code, r²SCAN single point, 2 runs (4 atoms): 5 s (108 k-points) and 8 s (500 k-points) on 4 vCPUs (AMD EPYC).", "Our DFT code, r²SCAN single point with band energies, 2 runs (4 atoms, 108 k-points): 4 s (bands at 3 k-points) and 6 s (bands at 68 k-points) on 4 vCPUs (AMD EPYC).", "Our DFT code, HSE06 single point (4 atoms, 108 k-points): 12 s on 16 vCPUs (AMD EPYC).", "Our DFT code, r²SCAN single point with band energies (4 atoms, 196 k-points, bands at 4 k-points): 4 s on 4 vCPUs (AMD EPYC).", "Our DFT code, r²SCAN DFPT Γ-point phonons, permittivity and Born charges with their ground state (4 atoms, 196 k-points, further k-points of its own for the field's response): 30 s on 4 vCPUs (AMD EPYC).", "pydefect, finite-size charge corrections, 28 runs: 2 to 4 s each on 4 vCPUs, summing to 64 s.", "Its runs, timed or not, include those on the perfect crystal, and the semilocal search for the defect's structures."]}}